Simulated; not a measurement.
{"material": "amorphous B₀.₆Al₀.₄O₁.₅ on InP", "family": "amorphous insulators on silicon, germanium and other cubic channels", "design": {"channel": "InP", "host": "B", "guest": "Al", "share": 0.4, "nitrogen": 0}, "what": "one periodic stack of amorphous B₀.₆Al₀.₄O₁.₅ and InP(001), with two interfaces", "formula": "Al28In48B42O117P40", "method": "A stack is periodic, with two abrupt interfaces on InP(001), and has no native oxide, interlayer, hydrogen or fixed charge. Both of the channel's faces end in In. The insulator has just enough extra anions to take the electrons of the faces' cut bonds. The insulator was melted and quenched between the faces by the learned potential PET-MAD, with every mass set to 25 u, under restraints that keep the channel whole, its back bonds free of anions, the anions apart and the film unpolarised. Then r²SCAN relaxed it for up to about eight steps at one k-point, with the channel's inner planes held, and lined up the two sides by the potentials at their atoms. The insulator's edges are medians over 6 cells of the glass alone, which PET-MAD quenched and r²SCAN relaxed. They are from PBE0 with 1/ε∞ of exact exchange, in one snapshot of PET-MAD's zero-point and 300 K vibrations. The channel's edges are HSE06's at r²SCAN's lattice, with the valence edge raised as spin–orbit coupling raises r²SCAN's. The code is our DFT code, but for the channel's lattice and spin–orbit shift and the glass's ε∞, which are VASP's.", "check_against_measurements": {"summary": "This method failed its check, against internal photoemission from one group on 12 channels and photoemission from seven groups on silicon. Between channels, a change in the insulator's conduction edge over the channel's valence edge was 0.68 eV off (root mean square), where 0.5 was allowed and predicting no change gives 0.70. A change of insulator was 0.69 eV off for electrons, against 0.64, and 0.87 for holes, against 0.92. Without silica, both were about twice as far off as predicting no change. Against internal photoemission, the conduction edges of insulators other than silica lay 0.5 eV too low on silicon, on average, and 0.5 eV too high on germanium. Barriers for holes were 0.7 eV too high on average, and Al₂O₃'s and HfO₂'s on silicon 0.9 to 2.3 eV too high. Nine of the alloy channels weren't compared, SiGe among them. The channel's gap, which the barrier for electrons subtracts, is unchecked, as are the density, the permittivity and the bonds.", "properties": {}}, "caveats": ["The potential feels no long-range field, and it sets where the ions near the interface end up, and so the interface's dipole. Melting eight pairs again in r²SCAN moved their mean barriers by up to 0.7 eV, and the standard errors leave that out.", "A stack has a gap if r²SCAN gives it over 0.3 eV at its one k-point. The others are averaged in, and the mean is unsound if they are the majority.", "By our own rule, a cell is partly crystallised if its cations' strongest Bragg peak is over half a perfect crystal's. Glassy ones have 0.15 to 0.4 of it, and some lie between.", "The hybrid's gaps of these glasses can miss those of real films by about 2 eV either way. Silica's is 9.9 eV against a measured 8.9 (Afanas'ev and Stesmans, 2000)."], "this_stack": {"electron_barrier_ev": 4.71, "hole_barrier_ev": 2.78, "r2scan_gap_at_one_k_point_ev": 1.721}, "mean_of_all_stacks": {"electron_barrier_ev": 4.409, "hole_barrier_ev": 3.082, "percent_with_a_gap": 100.0}, "partly_crystallised": false, "strongest_bragg_peak_of_the_cations": 0.156, "mean_atom_of_the_channel_faces": {"bonds_to_insulator_anions": 2.438, "bonds_to_insulator_cations": 0.125, "bonds_along_the_face": 0.0, "share_with_under_four_bonds": 0.0}, "largest_force_left_ev_angstrom": 0.188, "quench_ps": 14.1, "structure_from_learned_potential": {"lattice_angstrom": [[11.81, 0.0, 0.0], [0.0, 11.81, 0.0], [0.0, 0.0, 34.214]], "sites_fractional": [["In", 0.979, 0.9984, 0.4213], ["In", 0.2787, 0.2942, 0.4437], ["In", 0.0, 0.5074, 0.4311], ["In", 0.2561, 0.746, 0.4255], ["In", 0.4916, 0.9881, 0.4237], ["In", 0.7211, 0.22, 0.4406], ["In", 0.5227, 0.5209, 0.4218], ["In", 0.7385, 0.7275, 0.4317], ["P", 0.1303, 0.3778, 0.3925], ["P", 0.3711, 0.1405, 0.3905], ["P", 0.1246, 0.8788, 0.3867], ["P", 0.3799, 0.6321, 0.3817], ["P", 0.631, 0.3615, 0.3907], ["P", 0.8621, 0.1405, 0.3887], ["P", 0.6304, 0.8687, 0.387], ["P", 0.8724, 0.6196, 0.3864], ["In", 0.0055, 0.2575, 0.3465], ["In", 0.2545, 0.0086, 0.3459], ["In", 0.9985, 0.7483, 0.3447], ["In", 0.2476, 0.499, 0.3452], ["In", 0.4991, 0.2487, 0.3452], ["In", 0.7489, 0.0006, 0.3447], ["In", 0.5055, 0.7569, 0.342], ["In", 0.7492, 0.4934, 0.3451], ["P", 0.125, 0.125, 0.302], ["P", 0.375, 0.375, 0.302], ["P", 0.125, 0.625, 0.302], ["P", 0.375, 0.875, 0.302], ["P", 0.625, 0.125, 0.302], ["P", 0.875, 0.375, 0.302], ["P", 0.625, 0.625, 0.302], ["P", 0.875, 0.875, 0.302], ["In", 0.0, 0.0, 0.2589], ["In", 0.25, 0.25, 0.2589], ["In", 0.0, 0.5, 0.2589], ["In", 0.25, 0.75, 0.2589], ["In", 0.5, 0.0, 0.2589], ["In", 0.75, 0.25, 0.2589], ["In", 0.5, 0.5, 0.2589], ["In", 0.75, 0.75, 0.2589], ["P", 0.125, 0.375, 0.2157], ["P", 0.375, 0.125, 0.2157], ["P", 0.125, 0.875, 0.2157], ["P", 0.375, 0.625, 0.2157], ["P", 0.625, 0.375, 0.2157], ["P", 0.875, 0.125, 0.2157], ["P", 0.625, 0.875, 0.2157], ["P", 0.875, 0.625, 0.2157], ["In", 0.0, 0.25, 0.1726], ["In", 0.25, 0.0, 0.1726], ["In", 0.0, 0.75, 0.1726], ["In", 0.25, 0.5, 0.1726], ["In", 0.5, 0.25, 0.1726], ["In", 0.75, 0.0, 0.1726], ["In", 0.5, 0.75, 0.1726], ["In", 0.75, 0.5, 0.1726], ["P", 0.125, 0.125, 0.1294], ["P", 0.375, 0.375, 0.1294], ["P", 0.125, 0.625, 0.1294], ["P", 0.375, 0.875, 0.1294], ["P", 0.625, 0.125, 0.1294], ["P", 0.875, 0.375, 0.1294], ["P", 0.625, 0.625, 0.1294], ["P", 0.875, 0.875, 0.1294], ["In", 0.9998, 0.999, 0.0861], ["In", 0.2519, 0.2532, 0.0854], ["In", 0.0051, 0.5004, 0.0867], ["In", 0.2524, 0.7505, 0.0852], ["In", 0.4978, 0.0028, 0.086], ["In", 0.7536, 0.2445, 0.0863], ["In", 0.4995, 0.5004, 0.0866], ["In", 0.758, 0.7438, 0.0871], ["P", 0.1374, 0.3914, 0.041], ["P", 0.3752, 0.1319, 0.0421], ["P", 0.1346, 0.8875, 0.0427], ["P", 0.3852, 0.6292, 0.0427], ["P", 0.6246, 0.3718, 0.0446], ["P", 0.8711, 0.1155, 0.0417], ["P", 0.6297, 0.8689, 0.0475], ["P", 0.8925, 0.6307, 0.0421], ["In", 0.0094, 0.2484, 0.0092], ["In", 0.2525, 0.0122, 0.9921], ["In", 0.0284, 0.7532, 0.9982], ["In", 0.2608, 0.5182, 0.9939], ["In", 0.5173, 0.2402, 0.9975], ["In", 0.7294, 0.9884, 0.9969], ["In", 0.5044, 0.765, 0.9972], ["In", 0.7719, 0.484, 0.0091], ["O", 0.6708, 0.3504, 0.6108], ["B", 0.0576, 0.7736, 0.6335], ["B", 0.4002, 0.1405, 0.5016], ["Al", 0.7304, 0.473, 0.5814], ["O", 0.4069, 0.2545, 0.4926], ["O", 0.6038, 0.5258, 0.5613], ["O", 0.1221, 0.8383, 0.656], ["Al", 0.9394, 0.8921, 0.5835], ["O", 0.1486, 0.1674, 0.9795], ["O", 0.6185, 0.0788, 0.4576], ["O", 0.5621, 0.0339, 0.6781], ["O", 0.4045, 0.0275, 0.9606], ["O", 0.9504, 0.0491, 0.6089], ["B", 0.2412, 0.7449, 0.9506], ["B", 0.798, 0.7223, 0.5491], ["O", 0.3748, 0.449, 0.4462], ["O", 0.5625, 0.4285, 0.7591], ["O", 0.277, 0.7277, 0.703], ["O", 0.8208, 0.6743, 0.7469], ["B", 0.1996, 0.6314, 0.6107], ["O", 0.8042, 0.3745, 0.5452], ["B", 0.2448, 0.6421, 0.6784], ["O", 0.6715, 0.4251, 0.7001], ["B", 0.2516, 0.6484, 0.8039], ["O", 0.1739, 0.6693, 0.9749], ["B", 0.0767, 0.1556, 0.4896], ["O", 0.8538, 0.1751, 0.7927], ["O", 0.2739, 0.266, 0.5728], ["O", 0.7923, 0.935, 0.5888], ["Al", 0.3352, 0.0752, 0.7231], ["Al", 0.5791, 0.2266, 0.6081], ["O", 0.0713, 0.2471, 0.7836], ["O", 0.8364, 0.2849, 0.6685], ["O", 0.1793, 0.5522, 0.6887], ["O", 0.6879, 0.2944, 0.7872], ["O", 0.5927, 0.0922, 0.9762], ["B", 0.0641, 0.6019, 0.7715], ["O", 0.7098, 0.6783, 0.9041], ["O", 0.7985, 0.528, 0.6217], ["O", 0.845, 0.7239, 0.856], ["O", 0.9471, 0.7973, 0.948], ["Al", 0.4962, 0.3441, 0.5238], ["B", 0.6763, 0.6244, 0.9377], ["Al", 0.8082, 0.0503, 0.6223], ["B", 0.1469, 0.2839, 0.814], ["Al", 0.433, 0.6311, 0.9285], ["B", 0.6177, 0.3304, 0.9261], ["Al", 0.1198, 0.2515, 0.5711], ["O", 0.6341, 0.3186, 0.5075], ["B", 0.8481, 0.5828, 0.6515], ["Al", 0.7869, 0.3929, 0.8775], ["O", 0.2258, 0.5595, 0.5814], ["O", 0.6204, 0.6236, 0.4545], ["Al", 0.855, 0.0907, 0.7493], ["O", 0.6443, 0.3665, 0.8905], ["O", 0.0896, 0.279, 0.8485], ["O", 0.4469, 0.0964, 0.533], ["B", 0.9179, 0.9887, 0.8586], ["O", 0.567, 0.6494, 0.9521], ["O", 0.8666, 0.8796, 0.447], ["B", 0.9248, 0.2755, 0.6918], ["O", 0.7005, 0.7787, 0.5441], ["O", 0.4226, 0.1415, 0.6051], ["O", 0.6036, 0.5969, 0.7253], ["O", 0.2005, 0.8744, 0.9537], ["O", 0.8004, 0.9777, 0.6665], ["B", 0.8168, 0.325, 0.9497], ["O", 0.0314, 0.8414, 0.4865], ["B", 0.1762, 0.0835, 0.681], ["B", 0.0129, 0.9034, 0.7362], ["O", 0.1406, 0.0916, 0.5868], ["O", 0.0884, 0.6214, 0.5186], ["O", 0.2807, 0.9528, 0.5733], ["O", 0.6955, 0.0371, 0.5201], ["O", 0.3326, 0.9716, 0.7569], ["B", 0.7817, 0.2622, 0.8047], ["O", 0.8864, 0.912, 0.8297], ["O", 0.0264, 0.5165, 0.749], ["B", 0.919, 0.7253, 0.7463], ["O", 0.0907, 0.0964, 0.6575], ["Al", 0.335, 0.5195, 0.4892], ["B", 0.2874, 0.1548, 0.8854], ["B", 0.2001, 0.99, 0.8526], ["O", 0.8112, 0.6028, 0.5455], ["O", 0.5061, 0.3187, 0.9398], ["O", 0.268, 0.7571, 0.7952], ["O", 0.1289, 0.8858, 0.7367], ["O", 0.9032, 0.9029, 0.8913], ["B", 0.5148, 0.0048, 0.9655], ["Al", 0.1526, 0.497, 0.5446], ["B", 0.3777, 0.2343, 0.5834], ["O", 0.1618, 0.938, 0.8865], ["O", 0.3466, 0.0711, 0.4747], ["O", 0.2031, 0.9379, 0.4936], ["Al", 0.5626, 0.8094, 0.5315], ["O", 0.6994, 0.3041, 0.9546], ["O", 0.155, 0.5881, 0.7954], ["O", 0.2548, 0.3082, 0.8067], ["B", 0.5242, 0.5736, 0.5392], ["O", 0.2277, 0.1399, 0.9193], ["O", 0.2241, 0.4381, 0.5048], ["Al", 0.2156, 0.8562, 0.6932], ["Al", 0.68, 0.9759, 0.7004], ["O", 0.4368, 0.1678, 0.7064], ["O", 0.2765, 0.0795, 0.8559], ["O", 0.2625, 0.0012, 0.6818], ["O", 0.885, 0.7051, 0.4766], ["O", 0.1624, 0.9596, 0.8177], ["B", 0.3833, 0.5606, 0.8561], ["O", 0.4562, 0.4896, 0.5182], ["O", 0.3559, 0.2484, 0.8807], ["O", 0.7443, 0.5503, 0.9554], ["B", 0.5799, 0.3458, 0.7857], ["Al", 0.9333, 0.6155, 0.5154], ["Al", 0.9476, 0.352, 0.5209], ["B", 0.088, 0.9402, 0.4927], ["B", 0.9267, 0.8121, 0.4716], ["O", 0.7209, 0.0571, 0.7388], ["O", 0.4996, 0.3107, 0.8105], ["B", 0.1529, 0.6422, 0.4855], ["O", 0.8402, 0.9738, 0.9521], ["O", 0.94, 0.8183, 0.7176], ["O", 0.9656, 0.9934, 0.752], ["O", 0.0248, 0.3423, 0.6979], ["Al", 0.8409, 0.8278, 0.672], ["O", 0.1454, 0.1867, 0.4613], ["O", 0.2608, 0.3188, 0.9499], ["O", 0.3337, 0.5804, 0.8215], ["O", 0.8229, 0.2788, 0.4879], ["O", 0.6778, 0.1109, 0.5997], ["Al", 0.6987, 0.338, 0.6622], ["B", 0.8962, 0.8902, 0.935], ["O", 0.3481, 0.8909, 0.4482], ["O", 0.8658, 0.331, 0.915], ["B", 0.1685, 0.9807, 0.5756], ["O", 0.0529, 0.3946, 0.5565], ["O", 0.8115, 0.5334, 0.8687], ["Al", 0.6715, 0.9883, 0.5672], ["O", 0.435, 0.6369, 0.8789], ["O", 0.362, 0.7352, 0.9566], ["B", 0.6301, 0.0057, 0.4903], ["Al", 0.9654, 0.2149, 0.83], ["B", 0.5262, 0.1418, 0.6835], ["B", 0.2115, 0.2154, 0.9491], ["O", 0.5817, 0.2295, 0.6614], ["O", 0.0292, 0.0416, 0.4862], ["O", 0.9368, 0.1861, 0.7188], ["O", 0.1083, 0.6447, 0.4485], ["O", 0.2123, 0.746, 0.9087], ["Al", 0.7104, 0.6858, 0.7131], ["O", 0.2765, 0.6526, 0.6393], ["O", 0.0817, 0.91, 0.5656], ["O", 0.0323, 0.2358, 0.6111], ["Al", 0.3746, 0.3281, 0.8347], ["O", 0.4764, 0.2983, 0.5728], ["O", 0.7017, 0.8302, 0.7029], ["O", 0.9487, 0.0933, 0.8599], ["Al", 0.2304, 0.8901, 0.7796], ["O", 0.9465, 0.4771, 0.4895], ["O", 0.3813, 0.4449, 0.869], ["O", 0.7915, 0.6803, 0.6671], ["O", 0.2702, 0.6577, 0.486], ["O", 0.5684, 0.9053, 0.4888], ["Al", 0.3719, 0.3711, 0.9175], ["O", 0.4919, 0.6815, 0.5322], ["O", 0.1925, 0.1531, 0.7152], ["O", 0.0097, 0.7072, 0.7701], ["Al", 0.0765, 0.2351, 0.7328], ["B", 0.1894, 0.8585, 0.9124], ["O", 0.5677, 0.9015, 0.9632], ["O", 0.9444, 0.5517, 0.6689], ["B", 0.2979, 0.9652, 0.4732], ["B", 0.8733, 0.8302, 0.8581], ["O", 0.8745, 0.3474, 0.9843], ["O", 0.5338, 0.9203, 0.569], ["O", 0.9026, 0.7734, 0.5509], ["Al", 0.4125, 0.0136, 0.5744], ["O", 0.8371, 0.3117, 0.8367], ["O", 0.367, 0.5046, 0.9446], ["B", 0.7464, 0.3241, 0.5146], ["B", 0.6133, 0.4831, 0.7278], ["O", 0.0397, 0.2197, 0.5208], ["B", 0.0481, 0.1196, 0.6171], ["Al", 0.0471, 0.4986, 0.6992], ["O", 0.943, 0.8112, 0.6302], ["B", 0.7892, 0.64, 0.8776], ["O", 0.0924, 0.6836, 0.6113]]}, "structure_after_r2scan": {"lattice_angstrom": [[11.81, 0.0, 0.0], [0.0, 11.81, 0.0], [0.0, 0.0, 34.214]], "sites_fractional": [["In", 0.9725, 0.9835, 0.4215], ["In", 0.2645, 0.2912, 0.4486], ["In", 0.9957, 0.5028, 0.4329], ["In", 0.2563, 0.7407, 0.4296], ["In", 0.493, 0.9809, 0.4214], ["In", 0.7163, 0.2045, 0.4418], ["In", 0.5201, 0.5116, 0.4214], ["In", 0.7304, 0.7221, 0.432], ["P", 0.1291, 0.3759, 0.3934], ["P", 0.3675, 0.1371, 0.3936], ["P", 0.1255, 0.8711, 0.388], ["P", 0.3775, 0.6288, 0.3832], ["P", 0.6323, 0.3535, 0.3916], ["P", 0.8607, 0.1318, 0.3896], ["P", 0.6301, 0.8625, 0.3851], ["P", 0.8694, 0.6159, 0.3873], ["In", 0.0039, 0.2546, 0.3477], ["In", 0.2529, 0.0071, 0.3471], ["In", 0.9967, 0.7447, 0.3453], ["In", 0.2455, 0.4972, 0.3459], ["In", 0.4948, 0.2446, 0.3464], ["In", 0.7474, 0.9985, 0.3442], ["In", 0.5005, 0.7519, 0.3418], ["In", 0.7469, 0.49, 0.3455], ["P", 0.125, 0.125, 0.302], ["P", 0.375, 0.375, 0.302], ["P", 0.125, 0.625, 0.302], ["P", 0.375, 0.875, 0.302], ["P", 0.625, 0.125, 0.302], ["P", 0.875, 0.375, 0.302], ["P", 0.625, 0.625, 0.302], ["P", 0.875, 0.875, 0.302], ["In", 0.0, 0.0, 0.2589], ["In", 0.25, 0.25, 0.2589], ["In", 0.0, 0.5, 0.2589], ["In", 0.25, 0.75, 0.2589], ["In", 0.5, 0.0, 0.2589], ["In", 0.75, 0.25, 0.2589], ["In", 0.5, 0.5, 0.2589], ["In", 0.75, 0.75, 0.2589], ["P", 0.125, 0.375, 0.2157], ["P", 0.375, 0.125, 0.2157], ["P", 0.125, 0.875, 0.2157], ["P", 0.375, 0.625, 0.2157], ["P", 0.625, 0.375, 0.2157], ["P", 0.875, 0.125, 0.2157], ["P", 0.625, 0.875, 0.2157], ["P", 0.875, 0.625, 0.2157], ["In", 0.0, 0.25, 0.1726], ["In", 0.25, 0.0, 0.1726], ["In", 0.0, 0.75, 0.1726], ["In", 0.25, 0.5, 0.1726], ["In", 0.5, 0.25, 0.1726], ["In", 0.75, 0.0, 0.1726], ["In", 0.5, 0.75, 0.1726], ["In", 0.75, 0.5, 0.1726], ["P", 0.125, 0.125, 0.1294], ["P", 0.375, 0.375, 0.1294], ["P", 0.125, 0.625, 0.1294], ["P", 0.375, 0.875, 0.1294], ["P", 0.625, 0.125, 0.1294], ["P", 0.875, 0.375, 0.1294], ["P", 0.625, 0.625, 0.1294], ["P", 0.875, 0.875, 0.1294], ["In", 0.9977, 0.0003, 0.0859], ["In", 0.2508, 0.2527, 0.0855], ["In", 0.0033, 0.5009, 0.0865], ["In", 0.251, 0.7501, 0.0851], ["In", 0.4976, 0.0028, 0.0856], ["In", 0.7519, 0.2452, 0.0856], ["In", 0.499, 0.5005, 0.0866], ["In", 0.7566, 0.7447, 0.0869], ["P", 0.133, 0.3876, 0.0409], ["P", 0.3707, 0.1282, 0.042], ["P", 0.1297, 0.8841, 0.0426], ["P", 0.3804, 0.6255, 0.0423], ["P", 0.6196, 0.3696, 0.0437], ["P", 0.8652, 0.1121, 0.0404], ["P", 0.6258, 0.8652, 0.0464], ["P", 0.8874, 0.6285, 0.0416], ["In", 0.0033, 0.2463, 0.0086], ["In", 0.2448, 0.0065, 0.992], ["In", 0.0211, 0.7509, 0.9977], ["In", 0.2541, 0.5137, 0.9938], ["In", 0.5099, 0.2366, 0.9969], ["In", 0.7211, 0.9857, 0.995], ["In", 0.4965, 0.7592, 0.9964], ["In", 0.7668, 0.4818, 0.0077], ["O", 0.6719, 0.3224, 0.6106], ["B", 0.058, 0.7375, 0.6346], ["B", 0.389, 0.1217, 0.5017], ["Al", 0.7317, 0.4477, 0.5823], ["O", 0.4018, 0.2357, 0.4934], ["O", 0.6029, 0.4997, 0.5633], ["O", 0.1211, 0.7962, 0.6592], ["Al", 0.9413, 0.86, 0.5841], ["O", 0.1408, 0.16, 0.9797], ["O", 0.6197, 0.0563, 0.4581], ["O", 0.5643, 0.0049, 0.6772], ["O", 0.3929, 0.0298, 0.9596], ["O", 0.9503, 0.0212, 0.6071], ["B", 0.231, 0.7366, 0.9506], ["B", 0.7949, 0.69, 0.5514], ["O", 0.3764, 0.4384, 0.4472], ["O", 0.5512, 0.4081, 0.7588], ["O", 0.2827, 0.6931, 0.704], ["O", 0.8171, 0.6484, 0.7479], ["B", 0.2021, 0.599, 0.6107], ["O", 0.8049, 0.348, 0.5463], ["B", 0.2473, 0.6079, 0.6795], ["O", 0.6576, 0.4002, 0.6993], ["B", 0.2531, 0.6278, 0.8024], ["O", 0.1637, 0.6622, 0.9753], ["B", 0.0702, 0.1388, 0.4882], ["O", 0.8539, 0.1646, 0.7877], ["O", 0.2746, 0.24, 0.5725], ["O", 0.794, 0.9039, 0.5881], ["Al", 0.3336, 0.0464, 0.7227], ["Al", 0.5832, 0.1983, 0.6074], ["O", 0.076, 0.2176, 0.7799], ["O", 0.8326, 0.2666, 0.6704], ["O", 0.1809, 0.5195, 0.6902], ["O", 0.6806, 0.2743, 0.7847], ["O", 0.5827, 0.0871, 0.9757], ["B", 0.0627, 0.5773, 0.7719], ["O", 0.6875, 0.6597, 0.8998], ["O", 0.7979, 0.4981, 0.6238], ["O", 0.8256, 0.7144, 0.8544], ["O", 0.9377, 0.7989, 0.9481], ["Al", 0.4966, 0.3191, 0.5246], ["B", 0.6637, 0.615, 0.9358], ["Al", 0.8095, 0.0198, 0.6211], ["B", 0.1448, 0.2654, 0.8105], ["Al", 0.4221, 0.6218, 0.928], ["B", 0.6111, 0.3222, 0.9248], ["Al", 0.1207, 0.2248, 0.5716], ["O", 0.6348, 0.2942, 0.5077], ["B", 0.8485, 0.5553, 0.6529], ["Al", 0.7787, 0.3796, 0.8741], ["O", 0.2308, 0.5318, 0.5801], ["O", 0.6122, 0.6189, 0.4548], ["Al", 0.8588, 0.0673, 0.7472], ["O", 0.6373, 0.3526, 0.8885], ["O", 0.0817, 0.2695, 0.8438], ["O", 0.4502, 0.0675, 0.5282], ["B", 0.9074, 0.9757, 0.8555], ["O", 0.5563, 0.6399, 0.9518], ["O", 0.8623, 0.8594, 0.4471], ["B", 0.9251, 0.2505, 0.6909], ["O", 0.7001, 0.7487, 0.5457], ["O", 0.4205, 0.1086, 0.6025], ["O", 0.598, 0.5751, 0.7248], ["O", 0.1901, 0.8659, 0.9543], ["O", 0.8037, 0.9495, 0.6658], ["B", 0.8102, 0.3226, 0.9481], ["O", 0.0171, 0.8224, 0.4905], ["B", 0.1811, 0.0439, 0.6782], ["B", 0.0126, 0.8756, 0.7369], ["O", 0.1371, 0.0643, 0.5813], ["O", 0.089, 0.5998, 0.52], ["O", 0.281, 0.9278, 0.568], ["O", 0.7026, 0.0091, 0.5191], ["O", 0.3271, 0.9554, 0.7602], ["B", 0.7769, 0.2458, 0.8013], ["O", 0.8704, 0.9003, 0.827], ["O", 0.0237, 0.4913, 0.7498], ["B", 0.9156, 0.6988, 0.7476], ["O", 0.1019, 0.0463, 0.652], ["Al", 0.3379, 0.5042, 0.4909], ["B", 0.2716, 0.1451, 0.8843], ["B", 0.1865, 0.9768, 0.8529], ["O", 0.8087, 0.5712, 0.5478], ["O", 0.4997, 0.3111, 0.9388], ["O", 0.2667, 0.7379, 0.7958], ["O", 0.1285, 0.8557, 0.7378], ["O", 0.8916, 0.8922, 0.8886], ["B", 0.5023, 0.0018, 0.9648], ["Al", 0.1525, 0.4716, 0.5442], ["B", 0.3779, 0.2053, 0.5829], ["O", 0.1484, 0.9304, 0.8879], ["O", 0.3072, 0.0638, 0.4806], ["O", 0.196, 0.8947, 0.4871], ["Al", 0.5655, 0.7809, 0.5299], ["O", 0.693, 0.3024, 0.9539], ["O", 0.1579, 0.5654, 0.7938], ["O", 0.253, 0.2923, 0.8048], ["B", 0.5237, 0.5474, 0.5412], ["O", 0.2089, 0.1333, 0.9177], ["O", 0.2231, 0.418, 0.5026], ["Al", 0.2158, 0.8188, 0.6954], ["Al", 0.6831, 0.9502, 0.6997], ["O", 0.4359, 0.1367, 0.7052], ["O", 0.2598, 0.0689, 0.8549], ["O", 0.2666, 0.9614, 0.6829], ["O", 0.878, 0.6838, 0.4781], ["O", 0.1518, 0.9366, 0.8188], ["B", 0.3804, 0.5454, 0.8552], ["O", 0.4545, 0.4639, 0.5206], ["O", 0.3441, 0.2357, 0.8801], ["O", 0.7393, 0.5511, 0.9546], ["B", 0.5725, 0.3253, 0.785], ["Al", 0.9324, 0.5985, 0.5182], ["Al", 0.9477, 0.331, 0.5212], ["B", 0.0831, 0.9156, 0.4912], ["B", 0.9185, 0.7907, 0.4728], ["O", 0.7247, 0.0338, 0.7373], ["O", 0.4963, 0.2904, 0.8114], ["B", 0.1534, 0.627, 0.4875], ["O", 0.8217, 0.9702, 0.9475], ["O", 0.9386, 0.7913, 0.7189], ["O", 0.9673, 0.9679, 0.7519], ["O", 0.025, 0.3164, 0.6977], ["Al", 0.8422, 0.7996, 0.6727], ["O", 0.1227, 0.181, 0.4574], ["O", 0.2561, 0.307, 0.95], ["O", 0.3374, 0.5602, 0.8192], ["O", 0.824, 0.2577, 0.4881], ["O", 0.6808, 0.0818, 0.5986], ["Al", 0.6941, 0.3139, 0.6623], ["B", 0.8835, 0.8865, 0.9328], ["O", 0.3567, 0.8891, 0.4494], ["O", 0.8579, 0.3264, 0.9132], ["B", 0.1685, 0.9523, 0.5726], ["O", 0.055, 0.3689, 0.5571], ["O", 0.7968, 0.5207, 0.8644], ["Al", 0.6746, 0.9592, 0.5659], ["O", 0.4243, 0.6252, 0.8784], ["O", 0.3512, 0.7255, 0.9562], ["B", 0.6362, 0.9782, 0.4894], ["Al", 0.9604, 0.2005, 0.8263], ["B", 0.5261, 0.1122, 0.6824], ["B", 0.2019, 0.2065, 0.9485], ["O", 0.5808, 0.2002, 0.6604], ["O", 0.033, 0.0211, 0.4857], ["O", 0.9427, 0.1526, 0.714], ["O", 0.108, 0.6378, 0.4509], ["O", 0.2, 0.7378, 0.909], ["Al", 0.7078, 0.6612, 0.7135], ["O", 0.2771, 0.6165, 0.6401], ["O", 0.0833, 0.8762, 0.5673], ["O", 0.0385, 0.205, 0.613], ["Al", 0.3696, 0.3133, 0.834], ["O", 0.4781, 0.2681, 0.5729], ["O", 0.7027, 0.8052, 0.703], ["O", 0.9431, 0.0788, 0.8562], ["Al", 0.2262, 0.8707, 0.7815], ["O", 0.9468, 0.4592, 0.4911], ["O", 0.3787, 0.4306, 0.8686], ["O", 0.7917, 0.6529, 0.6681], ["O", 0.2709, 0.6408, 0.4882], ["O", 0.5816, 0.8741, 0.487], ["Al", 0.3642, 0.3599, 0.917], ["O", 0.4913, 0.655, 0.5332], ["O", 0.1936, 0.1219, 0.7103], ["O", 0.0052, 0.681, 0.772], ["Al", 0.0803, 0.2038, 0.7294], ["B", 0.1766, 0.8498, 0.9131], ["O", 0.551, 0.8971, 0.9627], ["O", 0.9464, 0.5273, 0.67], ["B", 0.2896, 0.9519, 0.4734], ["B", 0.8565, 0.8197, 0.8558], ["O", 0.8695, 0.3456, 0.9826], ["O", 0.5357, 0.894, 0.5663], ["O", 0.9027, 0.7376, 0.5524], ["Al", 0.4141, 0.9863, 0.5701], ["O", 0.8287, 0.2931, 0.8344], ["O", 0.3564, 0.495, 0.9439], ["B", 0.7474, 0.2998, 0.5152], ["B", 0.6031, 0.4606, 0.7271], ["O", 0.0368, 0.1974, 0.521], ["B", 0.0503, 0.0873, 0.6152], ["Al", 0.0469, 0.4712, 0.7003], ["O", 0.9446, 0.7798, 0.6307], ["B", 0.7703, 0.626, 0.8738], ["O", 0.0938, 0.6498, 0.6113]]}, "definitions": "The barrier for holes is the channel's valence edge less the insulator's, and that for electrons is the insulator's conduction edge less the channel's. By our own rule, the glass's valence edge passes over one filled level for every 20 anions, which in oxides usually puts it 0.2 to 0.7 eV under the highest, and with nitrogen can put it further. Its conduction edge passes over up to as many empty levels that are spread over fewer than ten atoms.", "run_times": ["r²SCAN and HSE06 on the channel's crystal in our DFT code (8 atoms): 28 s on 16 vCPUs (AMD EPYC).", "melt, quench and vibrations of the glass with PET-MAD, 6 runs (125 atoms): 2,730 to 4,845 s each on 4 vCPUs (AMD EPYC).", "r²SCAN relaxation of the glass in our DFT code, 6 runs (125 atoms): 120 to 436 s each on 16 vCPUs (AMD EPYC, Intel Xeon).", "levels of the glass in our DFT code, once with HSE06 and twice with dielectric-dependent PBE0, 6 runs (125 atoms): 251 to 324 s each on 16 vCPUs (AMD EPYC, Intel Xeon).", "melt and quench of the insulator on the channel with PET-MAD, 10 runs (275 atoms): 1,328 to 2,486 s each on 16 vCPUs (AMD EPYC).", "r²SCAN relaxation of the stack in our DFT code, 10 runs (275 atoms): 223 to 358 s each on 16 vCPUs (AMD EPYC, Intel Xeon)."]}